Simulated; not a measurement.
{"layers_of": "Cl", "formula": "Cl", "series": "Only the coverage changes.", "face": "CsCl-type RuSi(110)", "about": "Part of a network of reactions for the thermal atomic layer deposition of RuSi on itself. The slab was cut from the crystal at rev-vdW-DF2's lattice (a = 2.931 Å), and is 6.3 Å thick, with its lowest 50% of atoms held and Ru and Si outermost. In rev-vdW-DF2 it had the lowest surface energy of 8 endings of 5 low-index faces that aren't polar, each in its smallest cell, at chemical potentials midway between those of the film's equilibria with its two neighbouring solids. In rev-vdW-DF2's tests of this slab with Cl, CO and an adatom, a finer k-mesh than the energies' moved an energy of adsorption by up to 0.03 eV (1.5%), a wider cell (where the site was the same) by 0.02 eV (1.1%), and more held layers by 0.04 eV (2.2%), where the percentages are of those energies' mean size. The film is taken to be this form of the crystal, though it may grow in another, or be amorphous.", "method": "Plane-wave PAW DFT in our DFT code. rev-vdW-DF2 made the structures and vibrations, from starts that learned potentials proposed, and r²SCAN+rVV10, optB88-vdW and RPBE are single points on those structures. optB88-vdW is close kin to rev-vdW-DF2, so their agreement shows little. RPBE has no dispersion, so it binds large fragments too weakly, to the slab and to each other. A star marks what is adsorbed. Energies are electronic, with no zero-point energy unless they say so. PET-MAD ran with D3 dispersion. The slab is Ru32Si32, with its lowest 32 atoms held, in a cell of 0.97 nm² by 22.5 Å, with a dipole correction. Its k-mesh is 2×2 shifted for structures and 3×3 for energies, which are extrapolated from a Gaussian smearing of 0.2 eV. Each energy had a search for lower electronic states. rev-vdW-DF2's also tested for a magnet, and the other methods have spin only where it found one. Each layer is the lowest that was found with every copy whole and touching the slab, and with no atom of the slab over about 1.8 Å from its site. It has to repeat with the cell, so an order that doesn't fit is missed. Copies may not come within bonding distance, of about 1.25 single bonds, except by metal, Si or B atoms, or as bare P. Nothing here tests a layer against breaking up, or against a compound of the film.", "known_errors": ["Against 9 binding energies of H, O and small molecules on Ru, Rh and Ir, derived from measurements, the mean absolute error was 0.33 eV (29% of the mean size) in rev-vdW-DF2, 0.49 (43%) in r²SCAN+rVV10, 0.33 (29%) in optB88-vdW and 0.29 (25%) in RPBE. In rev-vdW-DF2, all of them were too strong. RPBE's error is mostly that of NH₃ and two alkanes, which it binds too weakly or not at all. In rev-vdW-DF2, 7 differences between them of over 0.2 eV (0.61 on average) were 25% off, and 100% had the right sign. So rev-vdW-DF2 missed our pass mark (0.2 eV and 25%, with differences under 50% off and 85% right in sign). Trends between faces are barely tested. No measured case had a halogen, a precursor or a large ligand, or was on Mo or a compound.", "Against the 7 densest layers seen in vacuum on Ru and Rh, the mean absolute error was 0.10 of a layer (17% of the mean size) in rev-vdW-DF2, 0.14 (23%) in r²SCAN+rVV10, 0.10 (17%) in optB88-vdW and 0.08 (14%) in RPBE. Ours end where one more molecule binds by under 30 kT, partly at assumed temperatures, and Cl's and Br's were 56% and 31% too dense in rev-vdW-DF2, though slow sticking may limit the measured ones. Against 2 measured falls of binding with coverage on Ru, the mean absolute error was 0.18 eV (41% of the mean size) in rev-vdW-DF2, 0.15 (34%) in r²SCAN+rVV10, 0.18 (40%) in optB88-vdW and 0.07 (16%) in RPBE. So rev-vdW-DF2 met our pass mark (20% in the layers, and 0.2 eV and 50% in the falls). No measured case was of a large ligand, or on Mo or a compound.", "For 42 random fragments and faces, a search twice as long from another seed differed by 0.010 eV a copy on average over 216 counts (4% of their mean change with coverage), and 0.24 at worst, where no atom of the slab had moved by over 0.8 Å. Where one had, it was 0.037 eV a copy on average over 69 counts (11% of their mean change with coverage), and 0.23 at worst.", "In 54 random cases with no spin in the narrower cells, VASP's r²SCAN+rVV10 gave the changes in a copy's mean energy with coverage within 0.011 eV of this program's on average (2.4% of their mean size), and 0.05 eV at worst."], "search": "At each count the learned potential PET-MAD began 64 to 80 relaxations, of ordered and random arrangements and of changes to the lowest. Another learned potential also ranked the lowest, with short anneals. DFT relaxed up to 4 of each count, and a lower one may exist.", "reaction": "½ Cl2(g) → Cl*", "how_to_read": "A further copy's energy is the mean for those added since the row before. Structures have z from the clean slab's highest atom. Only the last listed copy vibrates, with everything else still, and it needn't be a typical one.", "clean_face_in_rev-vdW-DF2": {"sides_Å": [[10.15, 0.0], [-3.38, 9.57]], "repeats_of_its_smallest_cell": 8, "work_function_eV": 5.14, "highest_atoms_Å": "Si 6.77 5.98 -2.09; Si 1.69 5.98 -2.09; Si 5.08 3.59 -2.09; Si 8.46 1.20 -2.09; Si 0.00 3.59 -2.09; Si 3.38 1.20 -2.09; Si 3.38 8.38 -2.09; Si -1.69 8.37 -2.09; Ru 4.23 5.98 -2.18; Ru -0.85 5.98 -2.18; Ru 2.54 3.59 -2.18; Ru 5.92 1.20 -2.18; Ru 7.61 3.59 -2.18; Ru 0.85 1.20 -2.18; Ru 0.85 8.37 -2.18; Ru 5.92 8.37 -2.18; Si 5.08 7.18 0.00; Si 0.00 7.18 0.00; Si 3.39 4.79 0.00; Si 6.77 2.39 0.00; Si -1.69 4.79 0.00; Si 1.69 2.39 0.00; Si 5.08 0.00 0.00; Si 0.00 0.00 0.00; Ru 5.92 4.79 -0.15; Ru 0.85 4.79 -0.15; Ru 4.23 2.39 -0.15; Ru 7.62 0.00 -0.15; Ru -0.85 2.39 -0.15; Ru 2.54 0.00 -0.15; Ru 2.54 7.18 -0.15; Ru -2.54 7.18 -0.15"}, "layers": [{"copies": 1, "per_nm²": 1.0, "in_rev-vdW-DF2": {"copies_by_their_bonds": {"Cl to 2 Ru": 1}, "bonds_to_the_slab_Å": {"Cl–Ru": "2.58"}, "mean_bader_charge_e": -0.49, "work_function_eV": 5.36, "largest_move_of_a_slab_atom_Å": 0.13, "the_last_copy's_wavenumbers_cm-1": "39 88 222", "structure_Å": "Cl 1.71 5.97 2.07"}}, {"copies": 3, "per_nm²": 3.1, "mean_of_all_copies_eV": {"rev-vdW-DF2": -1.66, "r²SCAN+rVV10": -1.83, "optB88-vdW": -1.65, "RPBE": -1.24}, "in_rev-vdW-DF2": {"copies_by_their_bonds": {"Cl to 2 Ru and 1 Si": 3}, "bonds_to_the_slab_Å": {"Cl–Ru": "2.61 to 2.65", "Cl–Si": "2.42 to 2.48"}, "to_the_nearest_other_copy_Å": "5.03", "mean_bader_charge_e": -0.52, "work_function_eV": 5.27, "largest_move_of_a_slab_atom_Å": 0.14, "the_last_copy's_wavenumbers_cm-1": "85 95 208"}}, {"copies": 4, "per_nm²": 4.1, "mean_of_all_copies_eV": {"rev-vdW-DF2": -1.69, "r²SCAN+rVV10": -1.87, "optB88-vdW": -1.67, "RPBE": -1.28}, "in_rev-vdW-DF2": {"copies_by_their_bonds": {"Cl to 2 Ru and 1 Si": 4}, "bonds_to_the_slab_Å": {"Cl–Ru": "2.63", "Cl–Si": "2.43"}, "to_the_nearest_other_copy_Å": "5.07", "mean_bader_charge_e": -0.53, "work_function_eV": 5.19, "largest_move_of_a_slab_atom_Å": 0.14, "the_last_copy's_wavenumbers_cm-1": "84 94 208", "structure_Å": "Cl 5.70 3.15 1.96; Cl 0.62 3.15 1.97; Cl -1.07 7.93 1.96; Cl 4.01 7.93 1.97"}}, {"copies": 5, "per_nm²": 5.1, "mean_of_all_copies_eV": {"rev-vdW-DF2": -1.66, "r²SCAN+rVV10": -1.82, "optB88-vdW": -1.66, "RPBE": -1.24}, "in_rev-vdW-DF2": {"copies_by_their_bonds": {"Cl to 2 Ru and 1 Si": 3, "Cl to 1 Ru and 1 Si": 2}, "bonds_to_the_slab_Å": {"Cl–Ru": "2.56 to 2.70", "Cl–Si": "2.36 to 2.40"}, "to_the_nearest_other_copy_Å": "3.76 to 3.90", "mean_bader_charge_e": -0.54, "work_function_eV": 5.46, "largest_move_of_a_slab_atom_Å": 0.14, "the_last_copy_is_bonded": "Cl to 1 Ru and 1 Si", "the_last_copy's_wavenumbers_cm-1": "90 100 226", "structure_Å": "Cl 7.42 5.52 1.94; Cl 5.55 2.27 2.10; Cl 2.31 5.47 1.97; Cl 9.15 0.79 1.97; Cl -0.29 8.37 2.10"}}, {"copies": 6, "per_nm²": 6.2, "mean_of_all_copies_eV": {"rev-vdW-DF2": -1.65, "r²SCAN+rVV10": -1.79, "optB88-vdW": -1.67, "RPBE": -1.23}, "in_rev-vdW-DF2": {"copies_by_their_bonds": {"Cl to 1 Ru and 1 Si": 4, "Cl to 2 Ru and 1 Si": 2}, "bonds_to_the_slab_Å": {"Cl–Ru": "2.55 to 2.75", "Cl–Si": "2.33 to 2.38"}, "to_the_nearest_other_copy_Å": "3.68 to 3.76", "mean_bader_charge_e": -0.55, "work_function_eV": 5.64, "largest_move_of_a_slab_atom_Å": 0.19, "the_last_copy_is_bonded": "Cl to 1 Ru and 1 Si", "the_last_copy's_wavenumbers_cm-1": "95 106 231", "structure_Å": "Cl 5.38 5.98 2.11; Cl -2.30 8.81 1.98; Cl 0.97 6.49 1.97; Cl -1.31 3.61 2.11; Cl 2.92 2.51 2.11; Cl 6.32 0.03 2.11"}}, {"copies": 7, "per_nm²": 7.2, "mean_of_all_copies_eV": {"rev-vdW-DF2": -1.6, "r²SCAN+rVV10": -1.74, "optB88-vdW": -1.64, "RPBE": -1.16}, "in_rev-vdW-DF2": {"copies_by_their_bonds": {"Cl to 1 Ru and 1 Si": 4, "Cl to 1 Ru": 1, "Cl to 2 Ru and 1 Si": 1, "Cl to 1 Si": 1}, "bonds_to_the_slab_Å": {"Cl–Ru": "2.36 to 2.68", "Cl–Si": "2.11 to 2.35"}, "to_the_nearest_other_copy_Å": "3.34 to 3.63", "mean_bader_charge_e": -0.56, "work_function_eV": 5.92, "largest_move_of_a_slab_atom_Å": 0.54, "the_last_copy_is_bonded": "Cl to 1 Si", "the_last_copy's_wavenumbers_cm-1": "90 124 310", "structure_Å": "Cl 7.47 -0.02 2.32; Cl -2.95 8.33 2.12; Cl 3.93 -0.18 2.10; Cl -1.09 3.95 1.97; Cl 5.81 3.13 1.89; Cl 2.97 5.91 2.07; Cl 1.85 2.51 2.65"}}, {"copies": 8, "per_nm²": 8.2, "mean_of_all_copies_eV": {"r²SCAN+rVV10": -1.7, "optB88-vdW": -1.6, "RPBE": -1.1}, "in_rev-vdW-DF2": {"copies_by_their_bonds": {"Cl to 1 Ru": 2, "Cl to 2 Ru and 1 Si": 2, "Cl to 1 Ru and 1 Si": 2, "Cl to 1 Si": 2}, "bonds_to_the_slab_Å": {"Cl–Ru": "2.35 to 2.71", "Cl–Si": "2.10 to 2.25"}, "to_the_nearest_other_copy_Å": "3.12 to 3.58", "mean_bader_charge_e": -0.56, "work_function_eV": 6.13, "largest_move_of_a_slab_atom_Å": 0.62, "the_last_copy_is_bonded": "Cl to 2 Ru and 1 Si", "the_last_copy's_wavenumbers_cm-1": "118 166 254", "structure_Å": "Cl 0.72 4.83 2.29; Cl 4.19 4.10 1.83; Cl -2.46 7.07 2.29; Cl 4.03 7.22 1.98; Cl 2.08 1.42 1.98; Cl 7.03 2.76 2.56; Cl 5.05 -0.04 2.71; Cl 9.24 0.53 1.83"}}, {"copies": 9, "per_nm²": 9.3, "mean_of_all_copies_eV": {"rev-vdW-DF2": -1.49, "r²SCAN+rVV10": -1.62, "optB88-vdW": -1.52, "RPBE": -1.0}, "in_rev-vdW-DF2": {"copies_by_their_bonds": {"Cl to 1 Ru and 1 Si": 5, "Cl to 1 Si": 2, "Cl to 1 Ru": 1, "Cl to 2 Ru and 1 Si": 1}, "bonds_to_the_slab_Å": {"Cl–Ru": "2.36 to 2.65", "Cl–Si": "2.09 to 2.44"}, "to_the_nearest_other_copy_Å": "3.15 to 3.27", "mean_bader_charge_e": -0.56, "work_function_eV": 5.95, "largest_move_of_a_slab_atom_Å": 0.66, "the_last_copy_is_bonded": "Cl to 2 Ru and 1 Si", "the_last_copy's_wavenumbers_cm-1": "147 167 236"}}, {"copies": 10, "per_nm²": 10.3, "mean_of_all_copies_eV": {"rev-vdW-DF2": -1.34, "r²SCAN+rVV10": -1.48, "optB88-vdW": -1.37, "RPBE": -0.82}, "in_rev-vdW-DF2": {"copies_by_their_bonds": {"Cl to 1 Si": 3, "Cl to 2 Ru and 1 Si": 3, "Cl to 1 Ru": 2, "Cl to 1 Ru and 1 Si": 2}, "bonds_to_the_slab_Å": {"Cl–Ru": "2.33 to 2.73", "Cl–Si": "2.10 to 2.28"}, "to_the_nearest_other_copy_Å": "2.99 to 3.28", "mean_bader_charge_e": -0.56, "work_function_eV": 5.96, "largest_move_of_a_slab_atom_Å": 0.69, "the_last_copy_is_bonded": "Cl to 1 Ru and 1 Si", "the_last_copy's_wavenumbers_cm-1": "162 185 267"}}, {"copies": 12, "per_nm²": 12.3, "mean_of_all_copies_eV": {"rev-vdW-DF2": -1.09, "r²SCAN+rVV10": -1.19, "optB88-vdW": -1.12, "RPBE": -0.52}, "in_rev-vdW-DF2": {"copies_by_their_bonds": {"Cl to 1 Si": 4, "Cl to 1 Ru": 4, "Cl to 2 Ru and 1 Si": 4}, "bonds_to_the_slab_Å": {"Cl–Ru": "2.33 to 2.83", "Cl–Si": "2.11 to 2.17"}, "to_the_nearest_other_copy_Å": "2.72 to 3.00", "mean_bader_charge_e": -0.52, "work_function_eV": 5.96, "largest_move_of_a_slab_atom_Å": 0.68, "the_last_copy_is_bonded": "Cl to 1 Ru", "the_last_copy's_wavenumbers_cm-1": "155 219 253"}}], "denser_layers": "With 13 copies PET-MAD's relaxations left no such layer: two copies came within bonding distance (29 starts); a copy rose out of contact with the slab (2 starts); one of the slab's atoms left its site (1 start). DFT didn't try that count. So the last row is where the search ended, and a real layer may saturate before or after it.", "run_times": ["a search for a fragment's layers with the learned potential PET-MAD (80 atoms): 1,948 s on 16 vCPUs (AMD EPYC).", "anneals by molecular dynamics, and relaxations with a learned potential, and not DFT, 10 runs (65 to 76 atoms): 93 to 162 s each on one shared H100.", "relaxations with a learned potential, and not DFT, 10 runs (65 to 76 atoms): 1 to 3 s each on one shared H100.", "rev-vdW-DF2 relaxation of a slab in our DFT code, 41 runs (64 to 76 atoms): 22 to 133 s each on 16 vCPUs (AMD EPYC, Intel Xeon).", "rev-vdW-DF2 single point on a slab in our DFT code, with a search for lower electronic states, 12 runs (64 to 76 atoms): 13 to 271 s each on 16 vCPUs (AMD EPYC).", "r²SCAN+rVV10 single point on a slab in our DFT code, with a search for lower electronic states, 11 runs (64 to 76 atoms): 57 to 200 s each on 16 vCPUs (AMD EPYC).", "optB88-vdW single point on a slab in our DFT code, with a search for lower electronic states, 11 runs (64 to 76 atoms): 25 to 45 s each on 16 vCPUs (AMD EPYC, Intel Xeon).", "RPBE single point on a slab in our DFT code, with a search for lower electronic states, 11 runs (64 to 76 atoms): 15 to 37 s each on 16 vCPUs (AMD EPYC).", "rev-vdW-DF2 force constants of an adsorbate by finite differences in our DFT code, 10 runs (65 to 76 atoms): 63 to 102 s each on 16 vCPUs (AMD EPYC)."]}